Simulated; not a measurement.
{"series": "Binding of C₃H₂O₄²⁻, to give Sn(II) with n × malonate, at a net charge of +2 − 2n", "what_changes": "the number of ligands, n", "about": "These values are gathered from the members' own records, and the series may have further members that aren't given here. A pair of members is compared in the methods that have both. The methods disagree on it if two put it in opposite orders, each by more than any stated margin, and it's otherwise too close to tell if one is within that margin. Signs are counted likewise. A percentage is null where the mean size is within the margin. Agreement between methods doesn't show that they're right.", "quantities": [{"quantity": "log₁₀ K of binding, with 12 outer waters", "methods_and_checks": ["Single points in def2-TZVPD and SMD water, with any CCSD(T) in a local approximation (DLPNO) and near its basis limit, on B3LYP-D4's structures and vibrations of the lowest forms that a learned potential proposed, at 25 °C. Any CCSD(T) has ωB97M-V's outer waters. All methods share their arrangements, which scatter by about 6 kJ/mol a solute, so small differences between members may be chance. Against 553 binding constants that were measured, or follow from measured constants, ωB97M-V's values with 12 outer waters were 2.5 powers of ten off on average (50% of their mean size), with a mean error of +1.8. The other methods' average misses were: PBE0-D3(BJ) 3.3, r²SCAN-D4 2.9, CCSD(T) 2.5 (on 131). Between like-charged cases that differ only in the ion or the ligand, the 2741 changes were off by 67% of their measured mean size, and 92% of the 1754 of a power of ten or more had the right sign. Within one oxidation state, the 2708 changes were off by 67% of their measured mean size, and 92% of the 1736 of a power of ten or more had the right sign. The check of ωB97M-V, whose marks were 2 powers of ten, 50% and 85%, was missed."], "members": [{"member": "n = 1", "note": "[Sn(H₂O)₅]²⁺ + C₃H₂O₄²⁻ ⇌ [Sn(C₃H₂O₄)(H₂O)₂] + 3 H₂O.", "ωB97M-V": 6.9, "PBE0-D3(BJ)": 8.4, "r²SCAN-D4": 7.2, "CCSD(T)": 10.3}, {"member": "n = 2", "note": "[Sn(C₃H₂O₄)(H₂O)₂] + C₃H₂O₄²⁻ ⇌ [Sn(C₃H₂O₄)₂]²⁻ + 2 H₂O.", "ωB97M-V": 3.5, "PBE0-D3(BJ)": 3.0, "r²SCAN-D4": 2.5, "CCSD(T)": 4.0}], "agreement": {"margin": 0.5, "all methods": {"on_each_member's_sign": {"agree": 2, "disagree": 0}, "on_each_pair's_order": {"agree": 1, "disagree": 0}}, "PBE0-D3(BJ) against ωB97M-V": {"on_each_member's_sign": {"agree": 2, "disagree": 0}, "on_each_pair's_order": {"agree": 1, "disagree": 0}, "mean_difference": 0.5, "mean_absolute_difference_as_percent_of_the_mean_size": 19.2, "mean_absolute_difference_in_changes_between_members_as_percent_of_their_mean_size": 58.8}, "r²SCAN-D4 against ωB97M-V": {"on_each_member's_sign": {"agree": 2, "disagree": 0}, "on_each_pair's_order": {"agree": 1, "disagree": 0}, "mean_difference": -0.35, "mean_absolute_difference_as_percent_of_the_mean_size": 12.5, "mean_absolute_difference_in_changes_between_members_as_percent_of_their_mean_size": 38.2}, "CCSD(T) against ωB97M-V": {"on_each_member's_sign": {"agree": 2, "disagree": 0}, "on_each_pair's_order": {"agree": 1, "disagree": 0}, "mean_difference": 1.95, "mean_absolute_difference_as_percent_of_the_mean_size": 37.5, "mean_absolute_difference_in_changes_between_members_as_percent_of_their_mean_size": 85.3}}}, {"quantity": "log₁₀ K of binding, with no outer waters", "methods_and_checks": ["Single points in def2-TZVPD and SMD water, with any CCSD(T) in a local approximation (DLPNO) and near its basis limit, on B3LYP-D4's structures and vibrations of the lowest forms that a learned potential proposed, at 25 °C. Each species' form was chosen by ωB97M-V, allowing for outer waters, and so needn't be its lowest without them, or in another method. Against 553 binding constants that were measured, or follow from measured constants, ωB97M-V's values with no outer waters were 9.3 powers of ten off on average (185% of their mean size), with a mean error of +9.3. The other methods' average misses were: PBE0-D3(BJ) 10.0, r²SCAN-D4 10.1, LC-ωPBE-D3(BJ) 10.4, CCSD(T) 9.1 (on 188). Between like-charged cases that differ only in the ion or the ligand, the 2741 changes were off by 121% of their measured mean size, and 93% of the 1754 of a power of ten or more had the right sign. Within one oxidation state, the 2708 changes were off by 120% of their measured mean size, and 93% of the 1736 of a power of ten or more had the right sign. The check of ωB97M-V, whose marks were 2 powers of ten, 50% and 85%, was missed."], "members": [{"member": "n = 1", "note": "[Sn(H₂O)₅]²⁺ + C₃H₂O₄²⁻ ⇌ [Sn(C₃H₂O₄)(H₂O)₂] + 3 H₂O.", "ωB97M-V": 20.1, "PBE0-D3(BJ)": 20.3, "r²SCAN-D4": 20.0, "LC-ωPBE-D3(BJ)": 21.5, "CCSD(T)": 23.5}, {"member": "n = 2", "note": "[Sn(C₃H₂O₄)(H₂O)₂] + C₃H₂O₄²⁻ ⇌ [Sn(C₃H₂O₄)₂]²⁻ + 2 H₂O.", "ωB97M-V": 11.5, "PBE0-D3(BJ)": 11.1, "r²SCAN-D4": 11.8, "LC-ωPBE-D3(BJ)": 11.9, "CCSD(T)": 11.9}], "agreement": {"margin": 0.5, "all methods": {"on_each_member's_sign": {"agree": 2, "disagree": 0}, "on_each_pair's_order": {"agree": 1, "disagree": 0}}, "PBE0-D3(BJ) against ωB97M-V": {"on_each_member's_sign": {"agree": 2, "disagree": 0}, "on_each_pair's_order": {"agree": 1, "disagree": 0}, "mean_difference": -0.1, "mean_absolute_difference_as_percent_of_the_mean_size": 1.9, "mean_absolute_difference_in_changes_between_members_as_percent_of_their_mean_size": 7.0}, "r²SCAN-D4 against ωB97M-V": {"on_each_member's_sign": {"agree": 2, "disagree": 0}, "on_each_pair's_order": {"agree": 1, "disagree": 0}, "mean_difference": 0.1, "mean_absolute_difference_as_percent_of_the_mean_size": 1.3, "mean_absolute_difference_in_changes_between_members_as_percent_of_their_mean_size": 4.7}, "LC-ωPBE-D3(BJ) against ωB97M-V": {"on_each_member's_sign": {"agree": 2, "disagree": 0}, "on_each_pair's_order": {"agree": 1, "disagree": 0}, "mean_difference": 0.9, "mean_absolute_difference_as_percent_of_the_mean_size": 5.7, "mean_absolute_difference_in_changes_between_members_as_percent_of_their_mean_size": 11.6}, "CCSD(T) against ωB97M-V": {"on_each_member's_sign": {"agree": 2, "disagree": 0}, "on_each_pair's_order": {"agree": 1, "disagree": 0}, "mean_difference": 1.9, "mean_absolute_difference_as_percent_of_the_mean_size": 12.0, "mean_absolute_difference_in_changes_between_members_as_percent_of_their_mean_size": 34.9}}}, {"quantity": "the product's shortest bond from the centre to that ligand, in Å", "methods_and_checks": ["B3LYP-D4 in C-PCM water, with no outer waters. Each species' form was chosen by ωB97M-V, allowing for outer waters, and so needn't be its lowest without them, or in another method."], "members": [{"member": "n = 1", "note": "In [Sn(C₃H₂O₄)(H₂O)₂].", "B3LYP-D4": 2.159}, {"member": "n = 2", "note": "In [Sn(C₃H₂O₄)₂]²⁻.", "B3LYP-D4": 2.2}]}]}